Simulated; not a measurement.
{"formula": "RbLiP2O6", "space_group": "Fdd2", "property": "refractive index and optical absorption", "method": {"name": "r²SCAN by independent particles, moved to HSE06's gap, without excitons, local fields, phonons or spin–orbit coupling", "program": "dft", "known_error": "In our tests on 54 crystals with direct gaps over 1.2 eV, it missed the refractive index measured below the gap by 3% on average, while Abbe numbers were about a quarter too high, and absorption near the edge was often only half the measured."}, "notes": ["The onsets share the error of HSE06's gap. In our tests on 19 crystals other than halides to which it gave over 6 eV, HSE06 missed the measured gap, mostly an edge of absorption, by 0.65 eV on average, and was usually too narrow.", "The remaining notes are on the crystal's structure and ground state.", "The gap in r²SCAN is typically 20 to 30% too narrow, by our tests."], "structure": {"cell": {"a": 18.474, "b": 19.194, "c": 13.001}, "sites": [["Rb", "16b", 0.0034, 0.1294, 0], ["Rb", "16b", 0.12, 0.2735, 0.7664], ["Li", "16b", 0.0226, 0.0908, 0.2735], ["Li", "16b", 0.1022, 0.0116, 0.7971], ["P", "16b", 0.0143, 0.3431, 0.9883], ["P", "16b", 0.0202, 0.3868, 0.2079], ["P", "16b", 0.0808, 0.2479, 0.2477], ["P", "16b", 0.1199, 0.4732, 0.7147], ["O", "16b", 0.0164, 0.304, 0.2285], ["O", "16b", 0.025, 0.3893, 0.8983], ["O", "16b", 0.0348, 0.391, 0.0857], ["O", "16b", 0.0487, 0.1792, 0.2235], ["O", "16b", 0.0512, 0.2743, 0.9937], ["O", "16b", 0.0532, 0.0855, 0.7292], ["O", "16b", 0.057, 0.4319, 0.6778], ["O", "16b", 0.0714, 0.1682, 0.5085], ["O", "16b", 0.0844, 0.4174, 0.2594], ["O", "16b", 0.0875, 0.259, 0.3704], ["O", "16b", 0.1013, 0.0201, 0.9461], ["O", "16b", 0.1086, 0.0296, 0.2916]], "relaxed_in": "r²SCAN", "starting_structure": "a measured one from the Crystallography Open Database"}, "values": {"refractive_index_at_long_wavelengths": 1.53, "electronic_permittivity": 2.34, "refractive_index_at_589_nm": 1.54, "refractive_index_at_589_nm_by_polarisation": {"along a": 1.54, "along b": 1.54, "along c": 1.53}, "birefringence_at_long_wavelengths": 0.009, "birefringence_at_589_nm": 0.009, "abbe_number": 83, "onset_of_direct_absorption_at_1_per_μm_eV": 8.06, "onset_above_band_gap_eV": 0.86, "onset_of_direct_absorption_at_10_per_μm_eV": 9.14, "direct_absorption_at_589_nm_per_μm": 0, "efficiency_of_an_ideal_solar_cell_0.5_μm_thick_by_direct_absorption_percent": 0.0}, "ground_state": {"method": "r²SCAN", "program": "dft", "energy_above_hull_meV_per_atom": 0, "magnetic_order": "none"}, "notes_on_the_results": {"notes": ["Every transition is moved up by 1.12 eV, which makes the least direct gap 7.19 eV, as in HSE06. That is also its band gap.", "The transition across r²SCAN's least direct gap, at Γ, is weak: its Kane energy 2|p|²/m is 0.11 eV, as a mean over polarisations (0.00 along a, 0.32 along b and 0.00 along c). The first transition at that point whose mean Kane energy is 1 eV or more lies 1.47 eV higher.", "Direct absorption that is under 1 per μm, but can still matter in a thick piece, begins at the least direct gap of 7.19 eV.", "Some polarisation reaches 1 per μm at 7.79 eV, and at 8.14 eV all of them do, a spread of 0.35 eV. By axis, it is first reached at 7.79 eV along a, 8.14 eV along b and 8.11 eV along c.", "Up to 14 eV, the mean ε₂, smoothed by 0.1 eV, has a peak of 2.8 at 11.0 eV."]}, "run_times": {"this_property": ["HSE06 single point with band energies (80 atoms, 4 k-points, bands at 3 k-points): 1.7 min on 32 vCPUs (Intel Xeon).", "r²SCAN single point with independent-particle optics (80 atoms, 3×3×3 k-mesh, 491 bands, k·p interpolation between the k-points): 2.3 min on 16 vCPUs (AMD EPYC).", "r²SCAN single point with independent-particle optics (80 atoms, 3×3×3 k-mesh, 1 k-point for the optics, 165 empty bands): 81 s on 16 vCPUs (AMD EPYC).", "Together these used 1.9 vCPU-hours."]}}